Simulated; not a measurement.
{"formula": "Mg3AsN", "space_group": "Pm-3m", "property": "Seebeck coefficient against doping and temperature", "of": {"carriers": "electrons"}, "method": {"name": "Boltzmann equation at a constant relaxation time, on HSE06's bands with spin–orbit coupling, as our own script fitted them to its levels and r²SCAN's", "program": "The DFT code and BoltzTraP2 26.3.1", "known_error": "In our only tests with gaps over 1 eV in r²SCAN, on three oxides and TiCoSb, whose gaps reach 2.2 eV, it fell short of all 14 measured coefficients, typically by a third."}, "notes": ["BoltzTraP2 interpolated the bands from 135 k-points that symmetry leaves distinct, and misses further points near the edges by about 1 meV.", "Each mass is that of one parabolic band with as many electrons and the same conductivity or Seebeck coefficient.", "While one sign of carrier conducts, the coefficient depends on how the relaxation time changes with energy, and not on its length. The second set of values has scattering in proportion to the density of states, which in doped crystals missed measurements by more, nearly always falling short, and sometimes had the wrong sign.", "The highest power factor is sought among the dopings of 10¹⁷ to 10²¹ per cm³ that give the coefficient the carriers' own sign, and leave the Fermi level within 0.5 eV of the gap.", "Doping only moves the Fermi level in the static crystal's bands, which is crude at 10²¹ per cm³. Phonon drag and polarons are left out, and whether the crystal can be so doped or so heated isn't calculated.", "The remaining notes are on the crystal's structure and ground state.", "The gap in r²SCAN is typically 20 to 30% too narrow, by our tests."], "structure": {"cell": {"a": 4.204}, "sites": [["Mg", "3c", 0, 0.5, 0.5], ["As", "1a", 0, 0, 0], ["N", "1b", 0.5, 0.5, 0.5]], "relaxed_in": "r²SCAN", "starting_structure": "a calculated one from the Materials Project"}, "values": {"net_doping_per_cm3": [1e+18, 1e+19, 1e+20, 1e+21], "seebeck_coefficient_microvolt_per_K": {"300 K": [-490, -295, -127, -34], "600 K": [-589, -392, -204, -67], "900 K": [-645, -448, -255, -97]}, "seebeck_coefficient_with_scattering_by_density_of_states_microvolt_per_K": {"300 K": [-418, -230, -87, -18], "600 K": [-527, -331, -154, -38], "900 K": [-586, -388, -200, -58]}, "conductivity_over_relaxation_time_1e18_per_ohm_m_s": {"300 K": [0.088, 0.88, 8.8, 82], "600 K": [0.087, 0.87, 8.7, 82], "900 K": [0.086, 0.86, 8.6, 81]}, "fermi_level_above_the_conduction_band_bottom_eV": {"300 K": [-0.08, -0.01, 0.08, 0.34], "600 K": [-0.21, -0.09, 0.05, 0.33], "900 K": [-0.37, -0.19, 0.0, 0.32]}, "conductivity_mass_in_electron_masses": {"300 K": [0.32, 0.32, 0.32, 0.34], "600 K": [0.32, 0.32, 0.32, 0.34], "900 K": [0.33, 0.33, 0.33, 0.35]}, "seebeck_mass_in_electron_masses": {"300 K": [0.97, 0.98, 1.0, 1.1], "600 K": [1.0, 1.1, 1.1, 1.1], "900 K": [1.1, 1.1, 1.1, 1.2]}, "highest_power_factor_over_relaxation_time_1e10_W_per_m_K2_s": {"300 K": 14, "600 K": 42, "900 K": 78}, "doping_at_that_power_factor_per_cm3": {"300 K": 1e+20, "600 K": 3e+20, "900 K": 6e+20}, "seebeck_coefficient_at_that_power_factor_microvolt_per_K": {"300 K": -110, "600 K": -127, "900 K": -125}, "gap_of_these_bands_eV": 2.24}, "ground_state": {"method": "r²SCAN", "program": "dft", "energy_above_hull_meV_per_atom": 0, "magnetic_order": "none"}, "notes_on_the_results": {"notes": ["The bands are r²SCAN's, corrected by a fit to HSE06's own levels at 50 k-points. Near the edges the fit misses a point that is left out of it by about 1 meV, on average.", "The bands have a gap of 2.24 eV, against a gap of 2.01 eV in r²SCAN with spin–orbit coupling.", "Within 0.3 eV of their bottom, the conduction bands have minima at Γ (one valley, shared by 2 bands), at M (3 valleys, 0.02 eV higher) and at Γ (one valley, 0.10 eV higher). Valleys with a barrier of under 15 meV between them count as one."]}, "run_times": {"this_property": ["r²SCAN+SOC single point with band energies, 6 runs (5 atoms, 128 k-points): from 6 s (bands at 10 k-points) to 12 s (bands at 49 k-points) on 4 vCPUs, summing to 56 s.", "Gaussian-process model of a hybrid's correction to the bands, 3 runs: 1 to 2 s each on 4 vCPUs (AMD EPYC), summing to 4 s.", "HSE06+SOC single point with band energies, 2 runs (5 atoms, 5×5×5 k-mesh, light settings): 28 s (bands at 22 k-points) and 28 s (bands at 18 k-points) on 16 vCPUs (AMD EPYC).", "BoltzTraP2, band interpolation and Boltzmann transport (5 atoms, 6 bands, 135 irreducible k-points): 11 s on 4 vCPUs (AMD EPYC).", "BoltzTraP2, band interpolation and search for valleys (5 atoms, 6 bands, 135 irreducible k-points): 10 s on 4 vCPUs (AMD EPYC).", "Together these used 20 vCPU-minutes."]}}